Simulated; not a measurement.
{"formula": "FeCr2SeS3", "space_group": "Cm", "property": "orbital make-up of the electronic states", "method": {"name": "r²SCAN, with Löwdin's projections of the states", "program": "our DFT code", "known_error": "In our tests on 61 crystals, our DFT code and VASP agreed within 0.05 eV on a centre and 1 point on a share nine times in ten, but another choice of orbitals often changes a share by 10 to 60% of itself, and typically moves a centre by 0.1 eV, or by 0.3 for an early metal's d and 0.7 for a metal's p."}, "notes": ["Our DFT code projects the states on free atoms' orbitals, made orthogonal by Löwdin's method, and our own script averages over energy, so counts and shares are approximate.", "The remaining notes are on the crystal's structure and ground state.", "r²SCAN's large moments can open a gap in a chalcogenide or pnictide of Fe, Co or Ni that is really a metal, as FeSe is, though a real gap may also be over twice as wide.", "r²SCAN can choose the wrong magnetic order, or give one to a crystal that really has none."], "caution": "The crystal's structure or ground state is in some doubt; see the notes after the results.", "values": {"filled_shells": null, "shares_of_the_band_edges_percent": null}, "structure": {"cell": {"a": 13.219, "b": 3.511, "c": 6.106, "beta": 119.39}, "sites": [["Fe", "2a", 0, 0, 0], ["Cr", "2a", 0.2519, 0, 0.2832], ["Cr", "2a", 0.7305, 0, 0.7312], ["Se", "2a", 0.365, 0, 0.0497], ["S", "2a", 0.1245, 0, 0.4559], ["S", "2a", 0.6291, 0, 0.9757], ["S", "2a", 0.8585, 0, 0.5576]], "relaxed_in": "r²SCAN", "starting_structure": "a calculated one from the Alexandria database"}, "ground_state": {"method": "r²SCAN", "program": "our DFT code", "energy_above_hull_meV_per_atom": 33, "magnetic_order": "ferrimagnetic", "kind_of_order_is_decided_in_this_method": false}, "notes_on_the_results": {"notes": ["A run for this analysis departs from the ground state's: the gap between the same k-points is 0.43 eV in place of 0.07. So one of the two isn't converged, or they are in different states. For that reason its figures, which follow, don't count as the crystal's values. Filled states per atom, of the shells that this analysis covers, with their centre, and in brackets their mean energies around the 10% and the 90% mark: Fe 3d, 6.3 electrons at −3.49 eV (−5.30 to −0.52); Cr 3d, 4.8 electrons at −2.61 eV (−5.88 to −1.10); Se 4p, 4.7 electrons at −3.38 eV (−5.83 to −1.09); S 3p, 4.7 electrons at −3.77 eV (−5.82 to −1.42). Energies are from the valence-band top, and states are counted down to −12 eV, or −17 for Cr 3d, Se 4p and S 3p. A shell may have gaps between its marks, and a little weight in a distant band can pull either one far out.", "A run for this analysis departs from the ground state's: the gap between the same k-points is 0.43 eV in place of 0.07. So one of the two isn't converged, or they are in different states. For that reason its figures, which follow, don't count as the crystal's values. States within 0.3 eV of the valence-band top: 69% Fe 3d, 17% Cr 3d, 7% S 3p, 2% Se 4p and 5% in other orbitals. The highest filled state itself is 67% Fe 3d, 20% Cr 3d, 4% S 3p, 2% Se 4p and 7% in other orbitals. States within 0.3 eV of the conduction-band bottom: 61% Fe 3d, 20% Cr 3d, 10% S 3p, 4% Se 4p and 5% in other orbitals. The lowest empty state itself is 81% Fe 3d, 8% S 3p, 6% Se 4p, 3% Cr 3d and 3% in other orbitals. The analysis covers only Fe 3d, Cr 3d, Se 4p and S 3p, so any other shell, such as the s of Fe and Cr, counts among the other orbitals, however large its part. The other spin's edge lies 0.27 eV below the top and 0.93 eV above the bottom. The top and the bottom have the same spin.", "The remaining notes are on the crystal's structure and ground state.", "Another structure of this formula, one from the Materials Project in space group Imm2, lies 31 meV per atom below the crystal.", "The magnetic order is undecided, since the lowest states are too close to rank with confidence.", "The gap depends on the order: in r²SCAN and on the same k-points, another state, with opposed spins and no net moment, has a gap of 0.50 eV."]}, "run_times": {"this_property": ["Our DFT code, r²SCAN single point with density of states, 2 runs (7 atoms, 2,890-point k-mesh for the density of states, spin-polarised): 2.7 min (847 k-points) and 5.2 min (2,560 k-points) on 16 vCPUs (AMD EPYC)."]}}